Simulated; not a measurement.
{"formula": "Ca4PdO6", "space_group": "R-3c", "property": "Seebeck coefficient against doping and temperature", "of": {"carriers": "electrons"}, "method": {"name": "Boltzmann equation at a constant relaxation time, on r²SCAN's bands with spin–orbit coupling", "program": "The DFT code and BoltzTraP2 26.3.1"}, "notes": ["BoltzTraP2 interpolated the bands from 101 k-points that symmetry leaves distinct, and misses further points near the edges by about 1 meV.", "Each mass is that of one parabolic band with as many electrons and the same conductivity or Seebeck coefficient.", "The values without an axis are for grains of all orientations side by side.", "While one sign of carrier conducts, the coefficient depends on how the relaxation time changes with energy, and not on its length. The second set of values has scattering in proportion to the density of states, which in doped crystals missed measurements by more, nearly always falling short, and sometimes had the wrong sign.", "Doping only moves the Fermi level in the static crystal's bands, which is crude at 10²¹ per cm³. Phonon drag and polarons are left out, and whether the crystal can be so doped or so heated isn't calculated.", "The remaining notes are on the crystal's structure and ground state.", "In our tests on compounds of Rh, Ir, Pd, Pt or Au with oxygen or a halogen, the gap in r²SCAN was typically 30 to 50% narrower than HSE06's, which may itself be too wide."], "caution": "Some of these results are doubtful; see the notes after them.", "values": {"net_doping_per_cm3": [1e+18, 1e+19, 1e+20, 1e+21], "seebeck_coefficient_microvolt_per_K": {"300 K": [-701, -503, -308, -136], "600 K": [-792, -594, -396, -205], "900 K": [-830, -632, -434, -237]}, "seebeck_coefficient_with_scattering_by_density_of_states_microvolt_per_K": {"300 K": [-610, -413, -225, -75], "600 K": [-727, -529, -333, -153], "900 K": [-786, -588, -390, -200]}, "seebeck_coefficient_by_axis_microvolt_per_K": {"a": {"300 K": [-693, -495, -301, -129], "600 K": [-785, -586, -389, -198], "900 K": [-825, -627, -429, -233]}, "c": {"300 K": [-723, -525, -330, -154], "600 K": [-808, -610, -412, -218], "900 K": [-841, -643, -445, -247]}}, "conductivity_over_relaxation_time_1e18_per_ohm_m_s": {"300 K": [0.011, 0.11, 1.1, 9.3], "600 K": [0.0082, 0.082, 0.81, 7.6], "900 K": [0.0067, 0.067, 0.66, 6.3]}, "conductivity_over_relaxation_time_by_axis_1e18_per_ohm_m_s": {"a": {"300 K": [0.012, 0.12, 1.2, 9.9], "600 K": [0.0086, 0.086, 0.85, 7.7], "900 K": [0.0068, 0.068, 0.67, 6.3]}, "c": {"300 K": [0.0083, 0.083, 0.83, 8.3], "600 K": [0.0075, 0.075, 0.75, 7.2], "900 K": [0.0065, 0.065, 0.65, 6.3]}}, "fermi_level_above_the_conduction_band_bottom_eV": {"300 K": [-0.14, -0.08, -0.02, 0.06], "600 K": [-0.35, -0.23, -0.11, 0.02], "900 K": [-0.58, -0.4, -0.22, -0.03]}, "conductivity_mass_in_electron_masses": {"300 K": [2.6, 2.6, 2.7, 3.0], "600 K": [3.4, 3.4, 3.5, 3.7], "900 K": [4.2, 4.2, 4.2, 4.5]}, "seebeck_mass_in_electron_masses": {"300 K": [5.0, 5.0, 5.1, 5.3], "600 K": [5.0, 5.0, 5.0, 5.0], "900 K": [4.5, 4.5, 4.5, 4.4]}, "highest_power_factor_over_relaxation_time_1e10_W_per_m_K2_s": {"300 K": 17, "600 K": 32, "900 K": 35}, "doping_at_that_power_factor_per_cm3": {"300 K": 9e+20, "600 K": 1e+21, "900 K": 1e+21}, "seebeck_coefficient_at_that_power_factor_microvolt_per_K": {"300 K": -146, "600 K": -205, "900 K": -237}, "gap_of_these_bands_eV": 2.24}, "structure": {"cell": {"a": 9.28, "c": 11.182}, "sites": [["Ca", "6a", 0, 0, 0.25], ["Ca", "18e", 0.3662, 0, 0.25], ["Pd", "6b", 0, 0, 0], ["O", "36f", 0.0331, 0.1917, 0.3957]], "relaxed_in": "r²SCAN", "starting_structure": "a calculated one from the Materials Project"}, "ground_state": {"method": "r²SCAN", "program": "dft", "energy_above_hull_meV_per_atom": 0, "magnetic_order": "none"}, "notes_on_the_results": {"notes": ["The bands have a gap of 2.24 eV, against a gap of 2.25 eV without spin–orbit coupling.", "Within 0.3 eV of their bottom, the conduction bands have minima at Γ (one valley, shared by 2 bands), at Γ (one valley, 0.19 eV higher) and at Γ (one valley, 0.21 eV higher).", "The highest power factor is sought among the dopings of 10¹⁷ to 10²¹ per cm³ that give the coefficient the carriers' own sign, and leave the Fermi level within 0.5 eV of the gap. At 600 and 900 K it is still rising at one of those limits."], "on_the_method": {"known_error": "In our only tests with gaps over 1 eV in r²SCAN, on three oxides and TiCoSb, whose gaps reach 2.2 eV, it fell short of all 14 measured coefficients, typically by a third."}}, "run_times": {"this_property": ["r²SCAN+SOC single point with band energies, 2 runs (22 atoms, 32 k-points): 20 s (bands at 23 k-points) and 67 s (bands at 110 k-points) on 16 vCPUs (AMD EPYC).", "BoltzTraP2, band interpolation and Boltzmann transport (22 atoms, 17 bands, 101 irreducible k-points): 3 s on 4 vCPUs (AMD EPYC).", "BoltzTraP2, band interpolation and search for valleys (22 atoms, 17 bands, 101 irreducible k-points): 2 s on 4 vCPUs (AMD EPYC).", "Together these used 24 vCPU-minutes."]}}